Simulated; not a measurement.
{"step": "CHC* → CH* + C*", "face": "Mo(110)", "about": "Part of a network of reactions for the thermal atomic layer deposition of Mo on itself. The slab was cut from the crystal at rev-vdW-DF2's lattice (a = 3.149 Å), and is 6.7 Å thick, with its lowest 50% of atoms held. In rev-vdW-DF2's tests of this slab with Cl, CO and an adatom, a finer k-mesh than the energies' moved an energy of adsorption by up to 0.03 eV (1.5%), a wider cell (where the site was the same) by 0.02 eV (0.8%), and more held layers by 0.02 eV (0.9%), where the percentages are of those energies' mean size. ", "method": "Plane-wave PAW DFT in our DFT code. rev-vdW-DF2 made the structures and vibrations, from starts that learned potentials proposed, and r²SCAN+rVV10, optB88-vdW and RPBE are single points on those structures. optB88-vdW is close kin to rev-vdW-DF2, so their agreement shows little, and RPBE has no dispersion, so it binds large fragments too weakly. A star marks what is adsorbed. Each fragment is alone in its cell on a clean face, where a film that grows is crowded and rough. Energies are electronic, with no zero-point energy unless they say so. The slab is Mo64, with its lowest 32 atoms held, in a cell of 1.12 nm² by 22.5 Å, with a dipole correction. Its k-mesh is 2×2 shifted for structures and 3×3 for energies, which are extrapolated from a Gaussian smearing of 0.2 eV. Each energy had a search for lower electronic states. rev-vdW-DF2's also tested for a magnet, and the other methods have spin only where it found one. Wavenumbers are with the slab held still, so by the reduced mass the stretch of a bond to one of its atoms is too low, by up to about half where that atom is much the lighter. Reactants and products are each at their lowest found, and apart, from runs that aren't among those timed here. Atoms count as bonded within 1.22 times the sum of their covalent radii plus 0.1 Å, and hollows of different stacking aren't told apart.", "search": "The learned potential PET-MAD began 18 scans and 40 guesses with the bonds half made, and refined the lowest, which it also tried at 24 other places. DFT tried 1 of the lowest paths, and a lower one may exist. Moves between sites and conformers are taken to be faster than the step. One calculator jumped between all these structures, which is the likely cause of any warning on its trajectory's energy.", "known_errors": ["Against 15 barriers of small molecules on Ru, Rh, Ir and NiAl, derived from measurements (three are those of functionals that match molecular beams, one of them RPBE), the mean absolute error was 0.41 eV (46% of the mean size) in rev-vdW-DF2, 0.50 (55%) in r²SCAN+rVV10, 0.35 (39%) in optB88-vdW and 0.16 (18%) in RPBE. On average rev-vdW-DF2 put the 7 from the gas 0.56 eV (77%) too low, the 5 splittings on the surface 0.29 eV (31%) too low and the 3 recombinations 0.28 eV (22%) too high. In rev-vdW-DF2, 29 differences between them of over 0.2 eV (0.87 on average) were 58% off, and 86% had the right sign. So rev-vdW-DF2 missed our pass mark (0.2 eV and 25%, with differences under 50% off and 85% right in sign). RPBE met it. Trends between faces are barely tested. No measured case had a halogen, a precursor or a large ligand, or was on Mo or a silicide.", "A random 162 steps were searched again on PET-MAD alone, about three times as hard and from another seed. In rev-vdW-DF2 its top was over 0.1 eV lower (about 14% of a typical barrier) in 24, and that much higher in 11. Only 10 of the lower ones were converged saddles that lead to the products, and those were at most 0.5 eV lower.", "As a test of the program alone, VASP made r²SCAN+rVV10 single points on the same structures for 1099 steps of smaller fragments without spin. Its barriers differed from our DFT code's by a mean 0.004 eV (0.6% of their mean size), and by at most 0.03."], "outcome": "The top is a saddle that was converged on DFT's forces, with a negative curvature along its mode. DFT relaxations from its two sides gave the structures before and after it. Those could stop at 0.05 eV/Å, so either may be a shelf and no true minimum.", "top_above_the_reactants_eV": {"rev-vdW-DF2": 1.32, "r²SCAN+rVV10": 1.32, "optB88-vdW": 1.31, "RPBE": 1.3, "range": "0.02 eV, 2% of their mean size (0.01 eV without RPBE)"}, "reaction_energy_eV": {"rev-vdW-DF2": 0.0, "r²SCAN+rVV10": -0.08, "optB88-vdW": 0.02, "RPBE": 0.1, "range": "0.18 eV, of values near zero (0.10 eV without RPBE)", "signs": "differ, but only by RPBE's"}, "rates": {"about": "By transition-state theory, at kT/h over the highest in free energy of the top and the two sides, with no tunnelling, diffusion or count of equivalent paths. Where two fragments meet, a constant is per site, and is to be multiplied by both coverages. The adsorbate's atoms vibrate harmonically on a rigid slab, with imaginary modes and those under 50 cm⁻¹ raised to that, which understates the entropy of what is loosely bound.", "°C": [200, 300, 400], "forward": {"rev-vdW-DF2_zero_point_change_to_the_top_eV": -0.07, "rev-vdW-DF2_prefactor_over_the_top_at_300_°C_per_s": "1.2e+13", "log10_rate_constant_per_s": {"rev-vdW-DF2": [-0.3, 2.1, 3.8], "r²SCAN+rVV10": [-0.3, 2.1, 3.8], "optB88-vdW": [-0.2, 2.2, 3.9], "RPBE": [0.0, 2.3, 4.0], "range": [0.3, 0.2, 0.2], "range_without_RPBE": [0.1, 0.1, 0.1]}}, "backward": {"rev-vdW-DF2_zero_point_change_to_the_top_eV": -0.01, "rev-vdW-DF2_prefactor_over_the_top_at_300_°C_per_s": "6.3e+12", "log10_rate_constant_per_s": {"rev-vdW-DF2": [-1.2, 1.3, 3.0], "r²SCAN+rVV10": [-2.0, 0.6, 2.4], "optB88-vdW": [-0.8, 1.6, 3.3], "RPBE": [0.1, 2.4, 3.9], "range": [2.1, 1.8, 1.5], "range_without_RPBE": [1.2, 1.0, 0.9]}}}, "in_rev-vdW-DF2": {"apart": {"CHC*": "C to 3 Mo (×2)", "CH*": "C to 4 Mo", "C*": "C to 5 Mo"}, "along_the_path": {"before": {"eV_against_the_top_on_the_structures_mesh": -0.95, "parting_C1–C2_Å": 1.42, "bonded": "C to 3 Mo (×2)"}, "top": {"eV_against_the_top_on_the_structures_mesh": 0.0, "parting_C1–C2_Å": 2.05, "bonded": "C to 3 Mo (×2)"}, "after": {"eV_against_the_top_on_the_structures_mesh": -1.18, "parting_C1–C2_Å": 3.04, "bonded": "C to 5 Mo; C to 4 Mo"}}, "at_the_top": {"bonds_to_the_slab_Å": {"C1–Mo(s)": [1.98, 2.01, 2.31], "C2–Mo(s)": [2.08, 2.15, 2.33]}, "own_bonds_Å": {"C2–H3": 1.1}, "bader_charge_e": -1.65, "bader_charges_e": {"C1": -0.94, "C2": -0.8, "H3": 0.09}, "work_function_eV": {"clean": 4.84, "with_it": 4.84}, "d_band_centre_of_the_bonded_atoms_when_clean_eV": -0.21, "largest_move_of_a_slab_atom_Å": 0.12, "wavenumbers_cm-1": "426i 244 390 498 532 567 656 820 3023", "structure_Å": "C1 0.00 0.00 1.24; C2 -0.45 1.99 1.39; H3 -0.46 2.08 2.49; Mo(s) -0.69 -1.49 0.08; Mo(s) -1.70 1.01 0.06; Mo(s) 1.19 1.04 0.05; Mo(s) 0.22 3.55 0.08"}}, "run_times": ["a search for a fragment's poses with the learned potential PET-MAD (67 atoms): 67 s on 16 vCPUs (AMD EPYC).", "a search for a step's saddles with the learned potential PET-MAD (67 atoms): 172 s on 16 vCPUs (AMD EPYC).", "rev-vdW-DF2 search for a saddle and its ends in our DFT code, with the learned potential PET-MAD choosing the steps (67 atoms): 315 s on 16 vCPUs (AMD EPYC).", "rev-vdW-DF2 relaxation of a slab in our DFT code (64 atoms): 29 s on 16 vCPUs (AMD EPYC).", "rev-vdW-DF2 single point on a slab in our DFT code, with a search for lower electronic states, 3 runs (64 to 67 atoms): 19 to 351 s each on 16 vCPUs (AMD EPYC).", "r²SCAN+rVV10 single point on a slab in our DFT code, with a search for lower electronic states, 2 runs (64 to 67 atoms): 111 to 123 s each on 16 vCPUs (AMD EPYC).", "optB88-vdW single point on a slab in our DFT code, with a search for lower electronic states, 2 runs (64 to 67 atoms): 37 to 74 s each on 16 vCPUs (AMD EPYC, Intel Xeon).", "RPBE single point on a slab in our DFT code, with a search for lower electronic states, 2 runs (64 to 67 atoms): 31 to 32 s each on 16 vCPUs (AMD EPYC).", "rev-vdW-DF2 force constants of an adsorbate by finite differences in our DFT code (67 atoms): 242 s on 16 vCPUs (AMD EPYC)."]}